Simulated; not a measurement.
{"property": "core-level binding energies and their shifts (XPS)", "surface": "α-cristobalite SiO₂(101) with 4.9 single silanols per nm²", "species": "What this step leaves on the surface.", "step": "Co-reactant's ligand exchange, on α-cristobalite SiO₂(101) with 4.9 single silanols per nm²: first Sn(NMe₂)₄ binds at O–H and loses NMe₂ as HNMe₂; and in this step H₂O replaces the grafted group's NMe₂ with OH, releasing HNMe₂", "equation": "O–Sn(NMe₂)₃* + H₂O → O–Sn(NMe₂)₂(OH)* + HNMe₂", "notation": "A star marks what is bound to the surface. The atoms before a grafted atom count the surface's hydrogens that its ligands have taken, and it may be bonded to more. NMe₂ is dimethylamido.", "molecules": ["Sn(NMe₂)₄, tetrakis(dimethylamido)tin (TDMASn)", "H₂O, water", "HNMe₂, dimethylamine"], "structure_from": "r²SCAN+rVV10 in our DFT code relaxed it, after a search with a learned potential. In that functional the step's energy is -0.32 eV, where a negative one is downhill. That doesn't show that the step occurs, and the product may have lower forms.", "series": ["Core levels after a step on several surfaces: first Sn(NMe₂)₄ binds at X–H and loses NMe₂ as HNMe₂; and in this step H₂O replaces the grafted group's NMe₂ with OH, releasing HNMe₂, changing the surface", "Core levels after a step on α-cristobalite SiO₂(101) with 4.9 single silanols per nm²: first M(NMe₂)₄ binds at O–H and loses NMe₂ as HNMe₂; and in this step H₂O replaces the grafted group's NMe₂ with OH, releasing HNMe₂, changing the central atom M", "Core levels after a step on α-cristobalite SiO₂(101) with 4.9 single silanols per nm²: first SnL₄ binds at O–H and loses L as HL; and in this step H₂O replaces the grafted group's L with OH, releasing HL, changing the ligand L", "Core levels after a step on α-cristobalite SiO₂(101) with 4.9 single silanols per nm²: first a precursor of Sn binds at O–H and loses NMe₂ as HNMe₂; and in this step H₂O replaces the grafted group's NMe₂ with OH, releasing HNMe₂, changing the rest of the precursor", "Core levels after a step on α-cristobalite SiO₂(101) with 4.9 single silanols per nm²: first Sn(NMe₂)₄ binds at O–H and loses NMe₂ as HNMe₂; and in this step HY replaces the grafted group's NMe₂ with Y, releasing HNMe₂, changing the molecule HY", "Core levels after a step on α-cristobalite SiO₂(101) with 4.9 single silanols per nm²: H₂O replaces one NMe₂ of grafted Sn(NMe₂)₄ after another, changing the number of ligands already replaced"], "slab": "The slab was cut from the bulk crystal, with two sheets of tetrahedra. Its lowest layers are held at the bulk's places, and their cut bonds are capped with H. Its top was annealed with the learned potential PET-MAD-S 1.6, and r²SCAN+rVV10 then chose among several forms. Here its cell has 65 O, 32 Si, 28 H, Sn, 4 C and 2 N in all, on 1.63 nm², which makes 0.61 of the added species per nm².", "definition": "A binding energy is the energy that takes one electron out of that atom's core shell, with the other electrons relaxed and the nuclei held, as in the main line of an X-ray photoelectron spectrum (XPS). It counts from the clean face's vacuum level, with the substrate's own lines held where they are on the clean face, as spectra are aligned in practice. A measured spectrum counts from the sample's Fermi level, and so lies several eV lower, so it's the distances between the lines here, the substrate's included, that compare with one. A shift is this line less the other, so that a positive one is a higher binding energy. Its initial-state part is the change in the depth of the shell's Kohn–Sham level without a hole, and its final-state part is the rest, which is negative where the hole is better screened. Satellites, multiplets and vibrations are left out.", "method": "Plane-wave PAW DFT in VASP 6.6.1, in r²SCAN, HSE06 and PBEsol, all on that one structure, with a cutoff of 450 eV, real-space projectors, Gaussian smearing of 0.05 eV, the Γ point, and the Coulomb kernel cut off across the vacuum. The PAW files are O, Si_GW, H, Sn_d, C and N_GW. Each energy is the difference of two self-consistent total energies, with and without the hole (ΔSCF). The hole is spherical and has no spin, and the rest of the core is frozen. The runs have no spin. The electron leaves the slab. Our own classical correction turns the thin slab, with a hole in every cell, into a thick solid with one hole. It treats the hole as a charge in a layered dielectric (after Komsa and Pasquarello, Phys. Rev. Lett. 110, 095505, 2013), whose permittivity is the slab's own answer to a field in r²SCAN. With a hole the bands' fillings are held, with few or no empty bands, so VASP's warnings of too few bands and of their order are expected. The energy is minimised until a step gains under 3 meV, or for at most 16 steps (twice, if those still gain over 30), in PBEsol from the ground state's orbitals, and then in each other functional from the last one's. That aims at the state which grows out of the ground state, though where the hole pulls an empty level down, electrons can drift into it. Charges are Bader's, from critic2, and count the hole's own. They're only a rough guide to a shift, since a hole makes its atom's basin swell, and the border between two atoms of one element moves easily. So a species' gain of Bader electrons overstates what the hole draws from the slab, most of all where its atom is bonded to the surface. A bond here is a distance within about 0.4 Å of the sum of two covalent radii.", "scale": "The calculation gives only differences, so each functional is made to match one measured line of each element, which no shift depends on: Sn 3d5/2 at 484.9 eV from the Fermi level in white tin (as given by the X-Ray Data Booklet), with HSE06 made to match r²SCAN on SnMe4 gas instead; O 1s at 539.9 eV in H2O gas (as given by Ozaki et al., 2016); N 1s at 405.52 eV in NH3 gas (as given by Jana and Herbert, 2023); C 1s at 290.84 eV in CH4 gas (as given by Wang and Chong, 2025); Si 2p3/2 at 107.1 eV in SiH4 gas (our estimate from the 107.3 eV that Ozaki et al., 2016 give for Si 2p, which we take for the doublet's centre). ", "known_errors": "Our lab check was on OH, water and small molecules on oxides, half of them on TiO₂. r²SCAN missed 14 measured shifts between two lines of one element in one sample by 0.30 eV on average, or 11% of their mean size (HSE06 by 0.31 eV and PBEsol by 0.29 eV), and by 1.1 at most, and had the right sign in 14 of the 14 of 0.2 eV or more. It missed 4 distances between lines of unlike elements by 0.34 eV on average, or 0.16% (HSE06 by 0.26 eV and PBEsol by 0.53 eV), and by 0.5 at most. That met our own marks. It had no case like this one, with such a species on this sort of substrate, so these values' errors may be larger. The scale of Sn is set in a metallic crystal, and carries over to other materials less well. On such scales r²SCAN's binding energies of gases were off from measurements by -0.1 to +0.1 eV for Sn, -1.2 to -0.3 eV for Ti, -1.1 to -0.3 eV for Cr, +0.3 to +0.4 eV for Fe and +0.2 to +0.9 eV for Co (at most 0.3%), and no other element was tested. A distance between such a line and another element's has that error too, and shifts between like compounds should be surer. On the molecules by which we chose the PAW files, r²SCAN's shifts differed on average from those of all-electron PySCF, whose whole core relaxes, by 0.03 eV for Sn (1%; 5 molecules; 0.17 eV in the final-state part alone), 0.03 eV for O (2%; 8 molecules; 0.05 eV in the final-state part alone), 0.04 eV for N (1%; 8 molecules; 0.02 eV in the final-state part alone), 0.05 eV for C (1%; 10 molecules; 0.03 eV in the final-state part alone) and 0.18 eV for Si (7%; 6 molecules; 0.11 eV in the final-state part alone). In tests on a few insulators and semiconductors, a line moved by 0.03 eV on average and 0.16 at most with the holes twice as far apart, at the same coverage (21 holes, in PBEsol); by 0.03 eV on average and 0.10 at most with a thicker slab (9 holes, in PBEsol); by 0.01 eV on average and 0.08 at most with a finer k-mesh (15 holes, in PBEsol); by 0.03 eV on average and 0.13 at most with a cutoff of 600 eV and exact projectors (9 holes, in r²SCAN). Between our thin slabs of one compound, the distance of the substrate's own lines from each other varies by up to about 0.4 eV (0.7 in SrTiO₃). No shift of a surface species from a free molecule was checked against measurements, and such a one also has the error of the face's vacuum level. The lines are for this coverage, and include the field of the species in the other cells. In three PBEsol tests outside metals, a quarter of the coverage moved a line by 0.14 to 0.37 eV, or 14 to 27% of the species' change to the vacuum level. A line also depends on its structure: bonds 0.02 Å shorter moved one molecule's Hf 4f by 0.22 eV.", "substrate": {"about": "Its own lines are of a hole on one atom near the clean slab's middle, which is only 4 Å under its outermost atoms, moved by their initial-state shifts to the mean of that element's atoms there.", "binding_energy_eV": {"Si 2p3/2": {"r²SCAN": 108.64, "HSE06": 108.69, "PBEsol": 108.4}, "O 1s": {"r²SCAN": 537.97, "HSE06": 537.95, "PBEsol": 537.94}}, "electronic_permittivity_in_the_slab's_middle_in_r²SCAN": 2.2, "change_of_the_vacuum_level_from_the_clean_face's_in_r²SCAN_eV": -0.6}, "lines": [{"line": "Sn 3d5/2", "atom": "Sn1", "which_is": "Sn in C4H13N2OSn, bonded to O and 2 N, and to O of the surface", "atoms_like_it_with_itself": 1, "bond_lengths_ang": {"O": [1.98], "N": [2.01, 2.04], "surface O": [1.95]}, "height_over_the_clean_face's_outermost_heavy_atom_ang": 1.4, "binding_energy_eV": {"r²SCAN": 492.81, "HSE06": 492.95, "PBEsol": 492.6}, "shifts": [{"from": "free Sn(NMe2)4's Sn bonded to 4 N", "eV": {"r²SCAN": 1.33, "HSE06": 1.37, "PBEsol": 1.27}, "initial-state_part_in_r²SCAN_eV": 1.63, "final-state_part_in_r²SCAN_eV": -0.3}], "in_r²SCAN": {"bader_charge_without_and_with_the_hole_e": [2.24, 2.48], "species'_gain_of_bader_electrons_with_the_hole": 0.18, "correction_for_the_hole's_images_already_included_eV": 2.22}}, {"line": "O 1s", "atom": "O2", "which_is": "O in C4H13N2OSn, bonded to H and Sn", "atoms_like_it_with_itself": 1, "bond_lengths_ang": {"H": [0.97], "Sn": [1.98]}, "hydrogen_bonds": ["accepted from O, 1.72 Å from the H", "donated to O, 2.17 Å from the H"], "height_over_the_clean_face's_outermost_heavy_atom_ang": 1.5, "binding_energy_eV": {"r²SCAN": 537.74, "HSE06": 537.75, "PBEsol": 537.72}, "shifts": [{"from": "the substrate's own line", "eV": {"r²SCAN": -0.23, "HSE06": -0.2, "PBEsol": -0.22}, "initial-state_part_in_r²SCAN_eV": 0.16, "final-state_part_in_r²SCAN_eV": -0.39}, {"from": "free H2O's O bonded to 2 H", "eV": {"r²SCAN": -2.16, "HSE06": -2.15, "PBEsol": -2.18}, "initial-state_part_in_r²SCAN_eV": 0.74, "final-state_part_in_r²SCAN_eV": -2.9}], "in_r²SCAN": {"bader_charge_without_and_with_the_hole_e": [-1.25, -0.8], "species'_gain_of_bader_electrons_with_the_hole": 0.15, "correction_for_the_hole's_images_already_included_eV": 2.2}}, {"line": "N 1s", "atom": "N3", "which_is": "N in C4H13N2OSn, bonded to 2 C and Sn", "atoms_like_it_with_itself": 2, "bond_lengths_ang": {"C": [1.46, 1.46], "Sn": [2.01]}, "height_over_the_clean_face's_outermost_heavy_atom_ang": 2.5, "binding_energy_eV": {"r²SCAN": 404.17, "HSE06": 404.27, "PBEsol": 404.32}, "shifts": [{"from": "free Sn(NMe2)4's N bonded to 2 C and Sn", "eV": {"r²SCAN": 0.79, "HSE06": 0.83, "PBEsol": 0.77}, "initial-state_part_in_r²SCAN_eV": 1.27, "final-state_part_in_r²SCAN_eV": -0.48}], "in_r²SCAN": {"bader_charge_without_and_with_the_hole_e": [-1.25, -1.16], "species'_gain_of_bader_electrons_with_the_hole": 0.12, "range_of_the_like_atoms'_initial-state_shifts_from_this_one_eV": [0.0, 0.33], "correction_for_the_hole's_images_already_included_eV": 2.28}}, {"line": "C 1s", "atom": "C4", "which_is": "C in C4H13N2OSn, bonded to 3 H and N", "atoms_like_it_with_itself": 4, "bond_lengths_ang": {"H": [1.09, 1.09, 1.1], "N": [1.47]}, "height_over_the_clean_face's_outermost_heavy_atom_ang": 1.5, "binding_energy_eV": {"r²SCAN": 291.22, "HSE06": 291.26, "PBEsol": 291.18}, "shifts": [{"from": "free Sn(NMe2)4's C bonded to 3 H and N", "eV": {"r²SCAN": 0.26, "HSE06": 0.27, "PBEsol": 0.23}, "initial-state_part_in_r²SCAN_eV": 0.85, "final-state_part_in_r²SCAN_eV": -0.59}], "in_r²SCAN": {"bader_charge_without_and_with_the_hole_e": [0.29, -0.76], "species'_gain_of_bader_electrons_with_the_hole": 0.1, "range_of_the_like_atoms'_initial-state_shifts_from_this_one_eV": [-0.02, 0.22], "correction_for_the_hole's_images_already_included_eV": 2.22}}, {"line": "O 1s", "atom": "O5", "which_is": "surface O bonded to Si, and to Sn of the species", "atoms_like_it_with_itself": 1, "bond_lengths_ang": {"Si": [1.59], "species Sn": [1.95]}, "height_over_the_clean_face's_outermost_heavy_atom_ang": -0.4, "binding_energy_eV": {"r²SCAN": 536.95, "HSE06": 536.92, "PBEsol": 536.94}, "shifts": [{"from": "the substrate's own line", "eV": {"r²SCAN": -1.03, "HSE06": -1.03, "PBEsol": -1.01}, "initial-state_part_in_r²SCAN_eV": -0.41, "final-state_part_in_r²SCAN_eV": -0.62}], "in_r²SCAN": {"bader_charge_without_and_with_the_hole_e": [-1.49, -0.85], "correction_for_the_hole's_images_already_included_eV": 2.1}}], "agreement_of_the_functionals": {"shifts_whose_sign_they_agree_on": 6, "shifts_whose_sign_they_disagree_on": 0, "their_mean_span": "0.05 eV, or 5% of the shifts' mean size"}, "clean_face's_top_atoms'_binding_energies_in_r²SCAN_eV": ["O bonded to H and Si, 0.3 Å deep: 538.52", "O bonded to 2 Si, 1.3 Å deep: 538.13", "O bonded to 2 Si, 1.9 Å deep: 538.04", "O bonded to 2 Si, 2.9 Å deep: 537.98"], "structure": {"about": "In Å, with z along the outward normal. The atoms with lines are numbered, and the rest of the species and the slab's nearest atoms follow.", "cell_ang": [[12.857, 0.0, 0.0], [-2.052, 12.692, 0.0], [0.0, 0.0, 23.0]], "atoms": ["Sn1 0.00 0.00 0.00", "O2 0.97 1.72 0.07", "N3 -1.67 0.20 1.11", "C4 0.84 -2.82 0.10", "O5 -0.62 -0.31 -1.82", "C 2.28 -1.36 1.38", "N 1.40 -1.47 0.21", "H 2.68 -0.34 1.46", "H 1.78 -1.62 2.32", "H 3.12 -2.04 1.24", "H 1.65 -3.52 -0.09", "H 0.14 -2.88 -0.74", "H 0.31 -3.13 1.02", "C -2.88 -0.33 0.50", "C -1.88 1.51 1.72", "H -2.70 -1.31 0.05", "H -3.29 0.32 -0.28", "H -3.64 -0.46 1.27", "H -2.62 1.41 2.52", "H -2.26 2.26 1.01", "H -0.96 1.89 2.15", "H 1.85 1.59 -0.32", "Si -0.60 -0.98 -3.27", "H -0.04 2.79 -0.82", "H 2.61 -0.64 -1.02", "O 3.17 0.14 -1.26", "O 3.44 -3.52 -1.72", "O 0.29 -2.34 -3.29", "O 0.02 0.07 -4.34", "H -3.02 2.83 -1.44", "O -2.09 -1.44 -3.70", "O -0.76 3.24 -1.33", "O 1.97 1.50 -3.17", "O -0.85 -4.71 -2.75", "O -3.94 2.82 -1.73", "Si 3.32 0.69 -2.78", "H 4.35 -3.38 -1.44", "O -3.40 0.77 -3.34", "Si 0.20 -3.90 -3.70", "O -4.55 -1.57 -2.75", "Si 0.80 1.49 -4.29", "O 1.67 -4.51 -3.44", "Si -3.55 -0.78 -3.76", "Si 3.22 -4.14 -3.20", "Si -4.20 2.17 -3.21"]}, "run_times": ["the ground state of a slab in VASP, in PBEsol and then r²SCAN and then HSE06, with its answer to a field (132 atoms): 1,644 s on 16 vCPUs (Intel Xeon).", "a core hole of a slab in VASP, in PBEsol and then r²SCAN and then HSE06, 5 runs (132 atoms): 783 to 1,585 s each on 16 vCPUs (AMD EPYC, Intel Xeon)."]}